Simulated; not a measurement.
{"material": "amorphous Nb₀.₆Dy₀.₄O₂.₁ on 4H-SiC", "family": "amorphous insulators on GaN and silicon carbide", "design": {"channel": "4H-SiC", "host": "Nb", "guest": "Dy", "share": 0.4, "nitrogen": 0}, "what": "one periodic stack of amorphous Nb₀.₆Dy₀.₄O₂.₁ and 4H-SiC(0001), with two interfaces", "formula": "Dy12Nb18C120H24O75Si120", "method": "Quenched from the melt with the learned potential PET-MAD, and partly relaxed in r²SCAN (our DFT code) with the channel's inner planes held. The barriers use this stack's line-up, HSE06 edges for the channel, and dielectric-dependent PBE0 edges for the vibrating glass. The channel is two mirrored halves, whose backs are capped with hydrogen and face each other across a gap.", "check_against_measurements": {"summary": "Barriers for holes were compared with 18 photoemission values from three groups, mostly of simple oxides on GaN. A change of insulator within one group's values was 0.63 eV off, against 1.03 eV for predicting no change, but among the metal oxides alone it was hardly better than predicting no change. Barriers for electrons failed the same check (1.6 eV off, no better than no change), and oxynitrides, the interface's own dipole and the other properties are unchecked.", "properties": {"barrier for holes": {"bar": "missed, with an error in a change of 0.63 eV, where 0.5 was allowed and predicting no change gives 1.03", "least_change_taken_as_resolved": "0.65 eV"}}, "failed": {"barrier for electrons": "an error in a change of 1.63 eV, against a bar of 0.50 and 1.60 for predicting no change"}}, "known_limit": "Against 12 measured cases on GaN and SiC, ten of this method's conduction edges were within about 0.8 eV, as often high as low. MgO's was about 3 eV too low, and that of an oxide of Al and Ti 1.5 eV too high. So a change in the barrier for electrons between insulators was no better than predicting none. Where our DFT code holds a lanthanide's 4f shell in the core, it uses pslibrary's PAW files with an added f projector. That projector was set by agreement with VASP, so a repeat in VASP isn't wholly independent.", "caveats": ["The learned potential treated Dy as Y. DFT has Dy with its 4f shell in the core, so the edges leave out any 4f levels.", "By our own rule, a cell is partly crystallised if its cations' strongest Bragg peak is over half a perfect crystal's. Glassy ones have 0.15 to 0.4 of it, and some lie between.", "The hybrid's gaps of these glasses can miss those of real films by about 2 eV either way. Silica's is 9.9 eV against a measured 8.9 (Afanas'ev and Stesmans, 2000), and MgO's barriers on GaN are 2.3 eV for holes and 0.1 for electrons, against a measured 1.2 and 2.8 (Supardan and colleagues, 2019)."], "quench_ps": 13.8, "partly_crystallised": false, "strongest_bragg_peak_of_the_cations": 0.287, "barriers_ev": {"electrons": -0.431, "holes": 2.502}, "r2scan_gap_at_one_k_point_ev": 0.88, "largest_force_left_ev_angstrom": 0.043, "structure_from_learned_potential": {"lattice_angstrom": [[9.228, 5.328, 0.0], [-9.228, 5.328, 0.0], [0.0, 0.0, 47.139]], "sites_fractional": [["Si", 0.0025, 0.504, 0.5803], ["Si", 0.17, 0.8379, 0.5801], ["Si", 0.001, 0.9982, 0.5823], ["Si", 0.1698, 0.3394, 0.5817], ["Si", 0.3373, 0.6735, 0.5811], ["Si", 0.3368, 0.1715, 0.5827], ["Si", 0.5023, 0.5053, 0.5837], ["Si", 0.6686, 0.8385, 0.5812], ["Si", 0.5003, 0.0052, 0.5805], ["Si", 0.6706, 0.3392, 0.5829], ["Si", 0.8313, 0.6672, 0.5793], ["Si", 0.8366, 0.1691, 0.5822], ["C", 0.1692, 0.6701, 0.5677], ["C", 0.3346, 0.005, 0.5674], ["C", 0.1674, 0.1699, 0.5696], ["C", 0.3359, 0.5048, 0.5687], ["C", 0.5011, 0.8384, 0.5677], ["C", 0.5035, 0.3388, 0.5692], ["C", 0.6654, 0.6694, 0.5677], ["C", 0.8375, 0.0033, 0.5684], ["C", 0.6692, 0.171, 0.5688], ["C", 0.8356, 0.5015, 0.5676], ["C", 0.0015, 0.8342, 0.5677], ["C", 0.0028, 0.3368, 0.5683], ["Si", 0.1671, 0.6671, 0.5277], ["Si", 0.3337, 0.0013, 0.5278], ["Si", 0.1666, 0.1673, 0.5287], ["Si", 0.3341, 0.5008, 0.5283], ["Si", 0.5, 0.834, 0.5279], ["Si", 0.5008, 0.3345, 0.5288], ["Si", 0.6656, 0.6666, 0.528], ["Si", 0.8343, 0.0006, 0.5283], ["Si", 0.6669, 0.1675, 0.5284], ["Si", 0.8333, 0.4996, 0.5278], ["Si", 0.0002, 0.8337, 0.5278], ["Si", 0.0004, 0.3336, 0.5281], ["C", 0.1667, 0.5, 0.5147], ["C", 0.3333, 0.8333, 0.5147], ["C", 0.1667, 1.0, 0.5147], ["C", 0.3333, 0.3333, 0.5147], ["C", 0.5, 0.6667, 0.5147], ["C", 0.5, 0.1667, 0.5147], ["C", 0.6667, 0.5, 0.5147], ["C", 0.8333, 0.8333, 0.5147], ["C", 0.6667, 1.0, 0.5147], ["C", 0.8333, 0.3333, 0.5147], ["C", 0.0, 0.6667, 0.5147], ["C", 0.0, 0.1667, 0.5147], ["Si", 0.1667, 0.5, 0.4745], ["Si", 0.3333, 0.8333, 0.4745], ["Si", 0.1667, 1.0, 0.4745], ["Si", 0.3333, 0.3333, 0.4745], ["Si", 0.5, 0.6667, 0.4745], ["Si", 0.5, 0.1667, 0.4745], ["Si", 0.6667, 0.5, 0.4745], ["Si", 0.8333, 0.8333, 0.4745], ["Si", 0.6667, 1.0, 0.4745], ["Si", 0.8333, 0.3333, 0.4745], ["Si", 0.0, 0.6667, 0.4745], ["Si", 0.0, 0.1667, 0.4745], ["C", 0.1667, 0.6667, 0.4611], ["C", 0.3333, 0.0, 0.4611], ["C", 0.1667, 0.1667, 0.4611], ["C", 0.3333, 0.5, 0.4611], ["C", 0.5, 0.8333, 0.4611], ["C", 0.5, 0.3333, 0.4611], ["C", 0.6667, 0.6667, 0.4611], ["C", 0.8333, 0.0, 0.4611], ["C", 0.6667, 0.1667, 0.4611], ["C", 0.8333, 0.5, 0.4611], ["C", 0.0, 0.8333, 0.4611], ["C", 0.0, 0.3333, 0.4611], ["Si", 0.1667, 0.6667, 0.4211], ["Si", 0.3333, 0.0, 0.4211], ["Si", 0.1667, 0.1667, 0.4211], ["Si", 0.3333, 0.5, 0.4211], ["Si", 0.5, 0.8333, 0.4211], ["Si", 0.5, 0.3333, 0.4211], ["Si", 0.6667, 0.6667, 0.4211], ["Si", 0.8333, 0.0, 0.4211], ["Si", 0.6667, 0.1667, 0.4211], ["Si", 0.8333, 0.5, 0.4211], ["Si", 0.0, 0.8333, 0.4211], ["Si", 0.0, 0.3333, 0.4211], ["C", 1.0, 0.5, 0.4079], ["C", 0.1667, 0.8333, 0.4079], ["C", 0.0, 0.0, 0.4079], ["C", 0.1667, 0.3333, 0.4079], ["C", 0.3333, 0.6667, 0.4079], ["C", 0.3333, 0.1667, 0.4079], ["C", 0.5, 0.5, 0.4079], ["C", 0.6667, 0.8333, 0.4079], ["C", 0.5, 1.0, 0.4079], ["C", 0.6667, 0.3333, 0.4079], ["C", 0.8333, 0.6667, 0.4079], ["C", 0.8333, 0.1667, 0.4079], ["Si", 1.0, 0.5, 0.3677], ["Si", 0.1667, 0.8333, 0.3677], ["Si", 0.0, 0.0, 0.3677], ["Si", 0.1667, 0.3333, 0.3677], ["Si", 0.3333, 0.6667, 0.3677], ["Si", 0.3333, 0.1667, 0.3677], ["Si", 0.5, 0.5, 0.3677], ["Si", 0.6667, 0.8333, 0.3677], ["Si", 0.5, 1.0, 0.3677], ["Si", 0.6667, 0.3333, 0.3677], ["Si", 0.8333, 0.6667, 0.3677], ["Si", 0.8333, 0.1667, 0.3677], ["C", 0.1667, 0.6667, 0.3543], ["C", 0.3333, 0.0, 0.3543], ["C", 0.1667, 0.1667, 0.3543], ["C", 0.3333, 0.5, 0.3543], ["C", 0.5, 0.8333, 0.3543], ["C", 0.5, 0.3333, 0.3543], ["C", 0.6667, 0.6667, 0.3543], ["C", 0.8333, 0.0, 0.3543], ["C", 0.6667, 0.1667, 0.3543], ["C", 0.8333, 0.5, 0.3543], ["C", 0.0, 0.8333, 0.3543], ["C", 0.0, 0.3333, 0.3543], ["H", 0.1667, 0.6667, 0.3316], ["H", 0.3333, 0.0, 0.3316], ["H", 0.1667, 0.1667, 0.3316], ["H", 0.3333, 0.5, 0.3316], ["H", 0.5, 0.8333, 0.3316], ["H", 0.5, 0.3333, 0.3316], ["H", 0.6667, 0.6667, 0.3316], ["H", 0.8333, 0.0, 0.3316], ["H", 0.6667, 0.1667, 0.3316], ["H", 0.8333, 0.5, 0.3316], ["H", 0.0, 0.8333, 0.3316], ["H", 0.0, 0.3333, 0.3316], ["Si", 0.0009, 0.5024, 0.9991], ["Si", 0.1646, 0.8342, 0.999], ["Si", 0.9988, 0.0034, 0.999], ["Si", 0.1627, 0.3329, 0.9985], ["Si", 0.3303, 0.6667, 0.0002], ["Si", 0.3305, 0.1665, 0.9988], ["Si", 0.4975, 0.5005, 0.9983], ["Si", 0.6672, 0.8327, 0.0001], ["Si", 0.4963, 0.9955, 0.0025], ["Si", 0.6607, 0.3245, 0.9981], ["Si", 0.8308, 0.6655, 0.9998], ["Si", 0.8266, 0.1649, 0.9995], ["C", 0.1642, 0.6682, 0.0134], ["C", 0.33, 0.9992, 0.0133], ["C", 0.1646, 0.1669, 0.0128], ["C", 0.3309, 0.4985, 0.0126], ["C", 0.5002, 0.8308, 0.014], ["C", 0.4992, 0.3334, 0.0119], ["C", 0.665, 0.6652, 0.0131], ["C", 0.8322, 0.001, 0.013], ["C", 0.6631, 0.165, 0.014], ["C", 0.829, 0.4962, 0.0116], ["C", 0.9972, 0.8342, 0.0125], ["C", 0.9957, 0.333, 0.0125], ["Si", 0.1661, 0.6669, 0.0532], ["Si", 0.3322, 0.9997, 0.0533], ["Si", 0.1663, 0.1667, 0.0529], ["Si", 0.3329, 0.4993, 0.0528], ["Si", 0.5002, 0.8326, 0.0537], ["Si", 0.5, 0.3335, 0.0526], ["Si", 0.6662, 0.6662, 0.0532], ["Si", 0.8335, 0.0004, 0.0532], ["Si", 0.6665, 0.1671, 0.0536], ["Si", 0.8322, 0.4989, 0.0527], ["Si", 0.9996, 0.8337, 0.053], ["Si", 0.9994, 0.3335, 0.0528], ["C", 0.1667, 0.5, 0.0667], ["C", 0.3333, 0.8333, 0.0667], ["C", 0.1667, 1.0, 0.0667], ["C", 0.3333, 0.3333, 0.0667], ["C", 0.5, 0.6667, 0.0667], ["C", 0.5, 0.1667, 0.0667], ["C", 0.6667, 0.5, 0.0667], ["C", 0.8333, 0.8333, 0.0667], ["C", 0.6667, 1.0, 0.0667], ["C", 0.8333, 0.3333, 0.0667], ["C", 0.0, 0.6667, 0.0667], ["C", 0.0, 0.1667, 0.0667], ["Si", 0.1667, 0.5, 0.1068], ["Si", 0.3333, 0.8333, 0.1068], ["Si", 0.1667, 1.0, 0.1068], ["Si", 0.3333, 0.3333, 0.1068], ["Si", 0.5, 0.6667, 0.1068], ["Si", 0.5, 0.1667, 0.1068], ["Si", 0.6667, 0.5, 0.1068], ["Si", 0.8333, 0.8333, 0.1068], ["Si", 0.6667, 1.0, 0.1068], ["Si", 0.8333, 0.3333, 0.1068], ["Si", 0.0, 0.6667, 0.1068], ["Si", 0.0, 0.1667, 0.1068], ["C", 0.1667, 0.6667, 0.1202], ["C", 0.3333, 0.0, 0.1202], ["C", 0.1667, 0.1667, 0.1202], ["C", 0.3333, 0.5, 0.1202], ["C", 0.5, 0.8333, 0.1202], ["C", 0.5, 0.3333, 0.1202], ["C", 0.6667, 0.6667, 0.1202], ["C", 0.8333, 0.0, 0.1202], ["C", 0.6667, 0.1667, 0.1202], ["C", 0.8333, 0.5, 0.1202], ["C", 0.0, 0.8333, 0.1202], ["C", 0.0, 0.3333, 0.1202], ["Si", 0.1667, 0.6667, 0.1603], ["Si", 0.3333, 0.0, 0.1603], ["Si", 0.1667, 0.1667, 0.1603], ["Si", 0.3333, 0.5, 0.1603], ["Si", 0.5, 0.8333, 0.1603], ["Si", 0.5, 0.3333, 0.1603], ["Si", 0.6667, 0.6667, 0.1603], ["Si", 0.8333, 0.0, 0.1603], ["Si", 0.6667, 0.1667, 0.1603], ["Si", 0.8333, 0.5, 0.1603], ["Si", 0.0, 0.8333, 0.1603], ["Si", 0.0, 0.3333, 0.1603], ["C", 1.0, 0.5, 0.1735], ["C", 0.1667, 0.8333, 0.1735], ["C", 0.0, 0.0, 0.1735], ["C", 0.1667, 0.3333, 0.1735], ["C", 0.3333, 0.6667, 0.1735], ["C", 0.3333, 0.1667, 0.1735], ["C", 0.5, 0.5, 0.1735], ["C", 0.6667, 0.8333, 0.1735], ["C", 0.5, 1.0, 0.1735], ["C", 0.6667, 0.3333, 0.1735], ["C", 0.8333, 0.6667, 0.1735], ["C", 0.8333, 0.1667, 0.1735], ["Si", 1.0, 0.5, 0.2137], ["Si", 0.1667, 0.8333, 0.2137], ["Si", 0.0, 0.0, 0.2137], ["Si", 0.1667, 0.3333, 0.2137], ["Si", 0.3333, 0.6667, 0.2137], ["Si", 0.3333, 0.1667, 0.2137], ["Si", 0.5, 0.5, 0.2137], ["Si", 0.6667, 0.8333, 0.2137], ["Si", 0.5, 1.0, 0.2137], ["Si", 0.6667, 0.3333, 0.2137], ["Si", 0.8333, 0.6667, 0.2137], ["Si", 0.8333, 0.1667, 0.2137], ["C", 0.1667, 0.6667, 0.227], ["C", 0.3333, 0.0, 0.227], ["C", 0.1667, 0.1667, 0.227], ["C", 0.3333, 0.5, 0.227], ["C", 0.5, 0.8333, 0.227], ["C", 0.5, 0.3333, 0.227], ["C", 0.6667, 0.6667, 0.227], ["C", 0.8333, 0.0, 0.227], ["C", 0.6667, 0.1667, 0.227], ["C", 0.8333, 0.5, 0.227], ["C", 0.0, 0.8333, 0.227], ["C", 0.0, 0.3333, 0.227], ["H", 0.1667, 0.6667, 0.2497], ["H", 0.3333, 0.0, 0.2497], ["H", 0.1667, 0.1667, 0.2497], ["H", 0.3333, 0.5, 0.2497], ["H", 0.5, 0.8333, 0.2497], ["H", 0.5, 0.3333, 0.2497], ["H", 0.6667, 0.6667, 0.2497], ["H", 0.8333, 0.0, 0.2497], ["H", 0.6667, 0.1667, 0.2497], ["H", 0.8333, 0.5, 0.2497], ["H", 0.0, 0.8333, 0.2497], ["H", 0.0, 0.3333, 0.2497], ["O", 0.5115, 0.8389, 0.8142], ["O", 0.155, 0.1881, 0.907], ["Dy", 0.4295, 0.611, 0.8273], ["Nb", 0.1597, 0.5081, 0.6406], ["O", 0.5979, 0.0352, 0.8604], ["Dy", 0.902, 0.3984, 0.7088], ["O", 0.3258, 0.1634, 0.9647], ["O", 0.5266, 0.7724, 0.8754], ["O", 0.701, 0.1535, 0.8017], ["O", 0.3163, 0.4139, 0.8522], ["O", 0.5236, 0.2227, 0.7659], ["O", 0.1282, 0.1215, 0.6656], ["O", 0.3927, 0.3356, 0.7423], ["O", 0.8413, 0.175, 0.6163], ["Nb", 0.538, 0.3167, 0.7197], ["O", 0.0105, 0.5215, 0.9643], ["O", 0.6611, 0.8416, 0.6149], ["O", 0.7227, 0.4824, 0.7192], ["O", 0.7567, 0.116, 0.6902], ["O", 0.1893, 0.7272, 0.9119], ["Nb", 0.6752, 0.9959, 0.8245], ["Dy", 0.6475, 0.4688, 0.9333], ["O", 0.2891, 0.5027, 0.9089], ["Dy", 0.5785, 0.7138, 0.6506], ["Nb", 0.6053, 0.1085, 0.937], ["O", 0.3917, 0.57, 0.7234], ["O", 0.5404, 0.9089, 0.9192], ["O", 0.2654, 0.0385, 0.8126], ["Dy", 0.3643, 0.8786, 0.8843], ["O", 0.6286, 0.8038, 0.7008], ["Nb", 0.6871, 0.955, 0.8865], ["O", 0.5682, 0.1582, 0.7165], ["O", 0.2618, 0.9504, 0.6712], ["O", 0.5001, 0.9944, 0.968], ["O", 0.0176, 0.5094, 0.616], ["Nb", 0.2623, 0.4116, 0.7541], ["Nb", 0.6576, 0.1594, 0.7628], ["O", 0.3322, 0.6822, 0.6167], ["O", 0.818, 0.7545, 0.7578], ["O", 0.7975, 0.9746, 0.8533], ["Nb", 0.3323, 0.874, 0.6432], ["O", 0.6361, 0.6465, 0.8109], ["Dy", 0.9837, 0.2055, 0.9345], ["Dy", 0.7848, 0.7235, 0.7107], ["O", 0.3405, 0.5342, 0.6669], ["O", 0.2411, 0.9518, 0.7413], ["Nb", 0.3074, 0.3637, 0.8904], ["O", 0.071, 0.4301, 0.6748], ["Nb", 0.808, 0.7861, 0.796], ["O", 0.4584, 0.3032, 0.6853], ["O", 0.362, 0.8048, 0.7097], ["O", 0.228, 0.692, 0.6625], ["Nb", 0.1825, 0.8444, 0.7091], ["Nb", 0.0311, 0.6624, 0.9356], ["Dy", 0.4638, 0.6716, 0.935], ["O", 0.8327, 0.6666, 0.9642], ["Nb", 0.1585, 0.8946, 0.838], ["O", 0.3379, 0.1748, 0.6168], ["Dy", 0.6928, 0.1656, 0.6461], ["O", 0.086, 0.6405, 0.7135], ["O", 0.7573, 0.1587, 0.9095], ["O", 0.1556, 0.8362, 0.9642], ["O", 0.831, 0.8728, 0.6655], ["O", 0.5074, 0.5125, 0.9635], ["O", 0.1509, 0.2269, 0.768], ["O", 0.3322, 0.6755, 0.9664], ["O", 0.6871, 0.351, 0.6178], ["O", 0.9654, 0.7021, 0.659], ["O", 0.4492, 0.0908, 0.9158], ["Dy", 0.2857, 0.1263, 0.771], ["O", 0.5173, 0.927, 0.6634], ["O", 0.9958, 0.8283, 0.9219], ["O", 0.02, 0.8664, 0.7024], ["O", 0.7941, 0.385, 0.6679], ["O", 0.2103, 0.9695, 0.8743], ["O", 0.9895, 0.0056, 0.9633], ["O", 0.8057, 0.1558, 0.9647], ["O", 0.8265, 0.3029, 0.75], ["O", 0.65, 0.2987, 0.9622], ["O", 0.8675, 0.5336, 0.9166], ["O", 0.49, 0.0077, 0.6157], ["Nb", 0.5951, 0.956, 0.7053], ["Nb", 0.0149, 0.9324, 0.656], ["O", 0.1904, 0.8449, 0.615], ["O", 0.6732, 0.5826, 0.6684], ["O", 0.1265, 0.4337, 0.7289], ["O", 0.9673, 0.8048, 0.8192], ["Nb", 0.8329, 0.8308, 0.9378], ["Dy", 0.2168, 0.035, 0.9297], ["Dy", 0.3335, 0.311, 0.6491], ["O", 0.4942, 0.5086, 0.6184], ["O", 0.1449, 0.3246, 0.9646], ["O", 0.8001, 0.9551, 0.7978], ["O", 0.2439, 0.7841, 0.8419], ["Nb", 0.2622, 0.5913, 0.7019], ["O", 0.1789, 0.3638, 0.6177], ["O", 0.8153, 0.6503, 0.6133], ["O", 0.0031, 0.9724, 0.6166], ["Nb", 0.797, 0.543, 0.6474], ["O", 0.6186, 0.9804, 0.746], ["O", 0.6789, 0.6851, 0.9182], ["O", 0.68, 0.8279, 0.965], ["O", 0.3228, 0.5231, 0.7857], ["O", 0.4799, 0.3804, 0.9011], ["O", 0.8462, 0.9784, 0.9128]]}, "structure_after_r2scan": {"lattice_angstrom": [[9.228, 5.328, 0.0], [-9.228, 5.328, 0.0], [0.0, 0.0, 47.139]], "sites_fractional": [["Si", 0.0012, 0.5009, 0.5802], ["Si", 0.1683, 0.8357, 0.5801], ["Si", 1.0, 0.9965, 0.5817], ["Si", 0.1688, 0.3357, 0.5811], ["Si", 0.3358, 0.6707, 0.5805], ["Si", 0.3357, 0.1682, 0.5822], ["Si", 0.5012, 0.5014, 0.5832], ["Si", 0.6676, 0.8357, 0.5816], ["Si", 0.4991, 0.0017, 0.58], ["Si", 0.6695, 0.3354, 0.5825], ["Si", 0.8308, 0.6648, 0.5801], ["Si", 0.8361, 0.1663, 0.582], ["C", 0.1676, 0.668, 0.5678], ["C", 0.3334, 0.002, 0.5674], ["C", 0.1669, 0.1673, 0.5692], ["C", 0.3352, 0.5024, 0.5686], ["C", 0.5006, 0.8357, 0.5677], ["C", 0.5026, 0.3356, 0.5691], ["C", 0.6654, 0.6673, 0.5681], ["C", 0.8358, 0.0006, 0.5684], ["C", 0.6682, 0.1679, 0.5687], ["C", 0.8348, 0.4996, 0.5679], ["C", 0.0001, 0.8316, 0.5679], ["C", 0.0019, 0.3343, 0.5683], ["Si", 0.1667, 0.6669, 0.5276], ["Si", 0.3333, 0.0006, 0.5277], ["Si", 0.1664, 0.1668, 0.5284], ["Si", 0.334, 0.5005, 0.5282], ["Si", 0.5, 0.8335, 0.5278], ["Si", 0.5007, 0.334, 0.5286], ["Si", 0.6659, 0.6664, 0.5282], ["Si", 0.8339, 1.0, 0.5283], ["Si", 0.6668, 0.1669, 0.5283], ["Si", 0.8332, 0.4994, 0.5278], ["Si", 0.9999, 0.833, 0.5278], ["Si", 0.0002, 0.3331, 0.528], ["C", 0.1667, 0.5, 0.5147], ["C", 0.3333, 0.8333, 0.5147], ["C", 0.1667, 1.0, 0.5147], ["C", 0.3333, 0.3333, 0.5147], ["C", 0.5, 0.6667, 0.5147], ["C", 0.5, 0.1667, 0.5147], ["C", 0.6667, 0.5, 0.5147], ["C", 0.8333, 0.8333, 0.5147], ["C", 0.6667, 1.0, 0.5147], ["C", 0.8333, 0.3333, 0.5147], ["C", 0.0, 0.6667, 0.5147], ["C", 0.0, 0.1667, 0.5147], ["Si", 0.1667, 0.5, 0.4745], ["Si", 0.3333, 0.8333, 0.4745], ["Si", 0.1667, 1.0, 0.4745], ["Si", 0.3333, 0.3333, 0.4745], ["Si", 0.5, 0.6667, 0.4745], ["Si", 0.5, 0.1667, 0.4745], ["Si", 0.6667, 0.5, 0.4745], ["Si", 0.8333, 0.8333, 0.4745], ["Si", 0.6667, 1.0, 0.4745], ["Si", 0.8333, 0.3333, 0.4745], ["Si", 0.0, 0.6667, 0.4745], ["Si", 0.0, 0.1667, 0.4745], ["C", 0.1667, 0.6667, 0.4611], ["C", 0.3333, 0.0, 0.4611], ["C", 0.1667, 0.1667, 0.4611], ["C", 0.3333, 0.5, 0.4611], ["C", 0.5, 0.8333, 0.4611], ["C", 0.5, 0.3333, 0.4611], ["C", 0.6667, 0.6667, 0.4611], ["C", 0.8333, 0.0, 0.4611], ["C", 0.6667, 0.1667, 0.4611], ["C", 0.8333, 0.5, 0.4611], ["C", 0.0, 0.8333, 0.4611], ["C", 0.0, 0.3333, 0.4611], ["Si", 0.1667, 0.6667, 0.4211], ["Si", 0.3333, 0.0, 0.4211], ["Si", 0.1667, 0.1667, 0.4211], ["Si", 0.3333, 0.5, 0.4211], ["Si", 0.5, 0.8333, 0.4211], ["Si", 0.5, 0.3333, 0.4211], ["Si", 0.6667, 0.6667, 0.4211], ["Si", 0.8333, 0.0, 0.4211], ["Si", 0.6667, 0.1667, 0.4211], ["Si", 0.8333, 0.5, 0.4211], ["Si", 0.0, 0.8333, 0.4211], ["Si", 0.0, 0.3333, 0.4211], ["C", 1.0, 0.5, 0.4079], ["C", 0.1667, 0.8333, 0.4079], ["C", 0.0, 0.0, 0.4079], ["C", 0.1667, 0.3333, 0.4079], ["C", 0.3333, 0.6667, 0.4079], ["C", 0.3333, 0.1667, 0.4079], ["C", 0.5, 0.5, 0.4079], ["C", 0.6667, 0.8333, 0.4079], ["C", 0.5, 1.0, 0.4079], ["C", 0.6667, 0.3333, 0.4079], ["C", 0.8333, 0.6667, 0.4079], ["C", 0.8333, 0.1667, 0.4079], ["Si", 1.0, 0.5, 0.3677], ["Si", 0.1667, 0.8333, 0.3677], ["Si", 0.0, 0.0, 0.3677], ["Si", 0.1667, 0.3333, 0.3677], ["Si", 0.3333, 0.6667, 0.3677], ["Si", 0.3333, 0.1667, 0.3677], ["Si", 0.5, 0.5, 0.3677], ["Si", 0.6667, 0.8333, 0.3677], ["Si", 0.5, 1.0, 0.3677], ["Si", 0.6667, 0.3333, 0.3677], ["Si", 0.8333, 0.6667, 0.3677], ["Si", 0.8333, 0.1667, 0.3677], ["C", 0.1667, 0.6667, 0.3543], ["C", 0.3333, 0.0, 0.3543], ["C", 0.1667, 0.1667, 0.3543], ["C", 0.3333, 0.5, 0.3543], ["C", 0.5, 0.8333, 0.3543], ["C", 0.5, 0.3333, 0.3543], ["C", 0.6667, 0.6667, 0.3543], ["C", 0.8333, 0.0, 0.3543], ["C", 0.6667, 0.1667, 0.3543], ["C", 0.8333, 0.5, 0.3543], ["C", 0.0, 0.8333, 0.3543], ["C", 0.0, 0.3333, 0.3543], ["H", 0.1667, 0.6667, 0.3316], ["H", 0.3333, 0.0, 0.3316], ["H", 0.1667, 0.1667, 0.3316], ["H", 0.3333, 0.5, 0.3316], ["H", 0.5, 0.8333, 0.3316], ["H", 0.5, 0.3333, 0.3316], ["H", 0.6667, 0.6667, 0.3316], ["H", 0.8333, 0.0, 0.3316], ["H", 0.6667, 0.1667, 0.3316], ["H", 0.8333, 0.5, 0.3316], ["H", 0.0, 0.8333, 0.3316], ["H", 0.0, 0.3333, 0.3316], ["Si", 0.0021, 0.5015, 0.9998], ["Si", 0.1657, 0.833, 0.9997], ["Si", 0.9999, 0.0024, 0.9997], ["Si", 0.1635, 0.3319, 0.9989], ["Si", 0.3322, 0.666, 1.0], ["Si", 0.3315, 0.166, 0.9994], ["Si", 0.4984, 0.4996, 0.9986], ["Si", 0.6683, 0.8317, 0.0005], ["Si", 0.497, 0.9956, 0.003], ["Si", 0.6619, 0.3243, 0.9991], ["Si", 0.832, 0.6642, 0.0008], ["Si", 0.8271, 0.1637, 0.0], ["C", 0.1661, 0.6674, 0.0135], ["C", 0.3306, 0.9986, 0.0136], ["C", 0.1655, 0.1663, 0.013], ["C", 0.3317, 0.4979, 0.0126], ["C", 0.5012, 0.8307, 0.0139], ["C", 0.4999, 0.3329, 0.0122], ["C", 0.6658, 0.6643, 0.0134], ["C", 0.8331, 0.0002, 0.0131], ["C", 0.664, 0.1642, 0.0143], ["C", 0.8305, 0.4955, 0.0121], ["C", 0.9984, 0.8335, 0.0128], ["C", 0.9964, 0.3321, 0.0126], ["Si", 0.1667, 0.6668, 0.0533], ["Si", 0.3322, 0.9995, 0.0535], ["Si", 0.1664, 0.1666, 0.053], ["Si", 0.333, 0.4992, 0.0528], ["Si", 0.5004, 0.8324, 0.0536], ["Si", 0.5, 0.3334, 0.0527], ["Si", 0.6662, 0.666, 0.0533], ["Si", 0.8335, 0.0002, 0.0533], ["Si", 0.6666, 0.1669, 0.0539], ["Si", 0.8324, 0.4987, 0.0529], ["Si", 0.9998, 0.8337, 0.0532], ["Si", 0.9994, 0.3332, 0.0529], ["C", 0.1667, 0.5, 0.0667], ["C", 0.3333, 0.8333, 0.0667], ["C", 0.1667, 1.0, 0.0667], ["C", 0.3333, 0.3333, 0.0667], ["C", 0.5, 0.6667, 0.0667], ["C", 0.5, 0.1667, 0.0667], ["C", 0.6667, 0.5, 0.0667], ["C", 0.8333, 0.8333, 0.0667], ["C", 0.6667, 1.0, 0.0667], ["C", 0.8333, 0.3333, 0.0667], ["C", 0.0, 0.6667, 0.0667], ["C", 0.0, 0.1667, 0.0667], ["Si", 0.1667, 0.5, 0.1068], ["Si", 0.3333, 0.8333, 0.1068], ["Si", 0.1667, 1.0, 0.1068], ["Si", 0.3333, 0.3333, 0.1068], ["Si", 0.5, 0.6667, 0.1068], ["Si", 0.5, 0.1667, 0.1068], ["Si", 0.6667, 0.5, 0.1068], ["Si", 0.8333, 0.8333, 0.1068], ["Si", 0.6667, 1.0, 0.1068], ["Si", 0.8333, 0.3333, 0.1068], ["Si", 0.0, 0.6667, 0.1068], ["Si", 0.0, 0.1667, 0.1068], ["C", 0.1667, 0.6667, 0.1202], ["C", 0.3333, 0.0, 0.1202], ["C", 0.1667, 0.1667, 0.1202], ["C", 0.3333, 0.5, 0.1202], ["C", 0.5, 0.8333, 0.1202], ["C", 0.5, 0.3333, 0.1202], ["C", 0.6667, 0.6667, 0.1202], ["C", 0.8333, 0.0, 0.1202], ["C", 0.6667, 0.1667, 0.1202], ["C", 0.8333, 0.5, 0.1202], ["C", 0.0, 0.8333, 0.1202], ["C", 0.0, 0.3333, 0.1202], ["Si", 0.1667, 0.6667, 0.1603], ["Si", 0.3333, 0.0, 0.1603], ["Si", 0.1667, 0.1667, 0.1603], ["Si", 0.3333, 0.5, 0.1603], ["Si", 0.5, 0.8333, 0.1603], ["Si", 0.5, 0.3333, 0.1603], ["Si", 0.6667, 0.6667, 0.1603], ["Si", 0.8333, 0.0, 0.1603], ["Si", 0.6667, 0.1667, 0.1603], ["Si", 0.8333, 0.5, 0.1603], ["Si", 0.0, 0.8333, 0.1603], ["Si", 0.0, 0.3333, 0.1603], ["C", 1.0, 0.5, 0.1735], ["C", 0.1667, 0.8333, 0.1735], ["C", 0.0, 0.0, 0.1735], ["C", 0.1667, 0.3333, 0.1735], ["C", 0.3333, 0.6667, 0.1735], ["C", 0.3333, 0.1667, 0.1735], ["C", 0.5, 0.5, 0.1735], ["C", 0.6667, 0.8333, 0.1735], ["C", 0.5, 1.0, 0.1735], ["C", 0.6667, 0.3333, 0.1735], ["C", 0.8333, 0.6667, 0.1735], ["C", 0.8333, 0.1667, 0.1735], ["Si", 1.0, 0.5, 0.2137], ["Si", 0.1667, 0.8333, 0.2137], ["Si", 0.0, 0.0, 0.2137], ["Si", 0.1667, 0.3333, 0.2137], ["Si", 0.3333, 0.6667, 0.2137], ["Si", 0.3333, 0.1667, 0.2137], ["Si", 0.5, 0.5, 0.2137], ["Si", 0.6667, 0.8333, 0.2137], ["Si", 0.5, 1.0, 0.2137], ["Si", 0.6667, 0.3333, 0.2137], ["Si", 0.8333, 0.6667, 0.2137], ["Si", 0.8333, 0.1667, 0.2137], ["C", 0.1667, 0.6667, 0.227], ["C", 0.3333, 0.0, 0.227], ["C", 0.1667, 0.1667, 0.227], ["C", 0.3333, 0.5, 0.227], ["C", 0.5, 0.8333, 0.227], ["C", 0.5, 0.3333, 0.227], ["C", 0.6667, 0.6667, 0.227], ["C", 0.8333, 0.0, 0.227], ["C", 0.6667, 0.1667, 0.227], ["C", 0.8333, 0.5, 0.227], ["C", 0.0, 0.8333, 0.227], ["C", 0.0, 0.3333, 0.227], ["H", 0.1667, 0.6667, 0.2497], ["H", 0.3333, 0.0, 0.2497], ["H", 0.1667, 0.1667, 0.2497], ["H", 0.3333, 0.5, 0.2497], ["H", 0.5, 0.8333, 0.2497], ["H", 0.5, 0.3333, 0.2497], ["H", 0.6667, 0.6667, 0.2497], ["H", 0.8333, 0.0, 0.2497], ["H", 0.6667, 0.1667, 0.2497], ["H", 0.8333, 0.5, 0.2497], ["H", 0.0, 0.8333, 0.2497], ["H", 0.0, 0.3333, 0.2497], ["O", 0.4979, 0.783, 0.8207], ["O", 0.1593, 0.1817, 0.9083], ["Dy", 0.4302, 0.5537, 0.8212], ["Nb", 0.1558, 0.4956, 0.64], ["O", 0.5846, 0.0134, 0.86], ["Dy", 0.9011, 0.3648, 0.7081], ["O", 0.3285, 0.1634, 0.9653], ["O", 0.5409, 0.771, 0.8832], ["O", 0.67, 0.1015, 0.8003], ["O", 0.3202, 0.3879, 0.8518], ["O", 0.5202, 0.1928, 0.7624], ["O", 0.1331, 0.0999, 0.6662], ["O", 0.3785, 0.288, 0.738], ["O", 0.8411, 0.1702, 0.6162], ["Nb", 0.5378, 0.2865, 0.7171], ["O", 0.0129, 0.5199, 0.9649], ["O", 0.6591, 0.8374, 0.6155], ["O", 0.7197, 0.4538, 0.7189], ["O", 0.7665, 0.0966, 0.6888], ["O", 0.1944, 0.7202, 0.9127], ["Nb", 0.6555, 0.9572, 0.8266], ["Dy", 0.6492, 0.4645, 0.9345], ["O", 0.2988, 0.4961, 0.908], ["Dy", 0.5886, 0.6934, 0.6492], ["Nb", 0.6071, 0.1085, 0.9379], ["O", 0.3884, 0.531, 0.7221], ["O", 0.5483, 0.9138, 0.9218], ["O", 0.2747, 0.0239, 0.8112], ["Dy", 0.3668, 0.8755, 0.8852], ["O", 0.6319, 0.7811, 0.6983], ["Nb", 0.6942, 0.9567, 0.8891], ["O", 0.5757, 0.1334, 0.7136], ["O", 0.2571, 0.9257, 0.6702], ["O", 0.4994, 0.9976, 0.9685], ["O", 0.0136, 0.503, 0.6162], ["Nb", 0.2477, 0.3594, 0.7502], ["Nb", 0.654, 0.1276, 0.7614], ["O", 0.328, 0.6786, 0.6164], ["O", 0.8226, 0.7352, 0.7561], ["O", 0.7952, 0.9698, 0.8538], ["Nb", 0.3316, 0.8556, 0.6414], ["O", 0.6438, 0.601, 0.8083], ["Dy", 0.9855, 0.1974, 0.9356], ["Dy", 0.7873, 0.6987, 0.7095], ["O", 0.3433, 0.5221, 0.6653], ["O", 0.2487, 0.9123, 0.739], ["Nb", 0.312, 0.3518, 0.8909], ["O", 0.0708, 0.4036, 0.6729], ["Nb", 0.8089, 0.7576, 0.7946], ["O", 0.4645, 0.277, 0.682], ["O", 0.3646, 0.7704, 0.709], ["O", 0.2229, 0.6749, 0.6625], ["Nb", 0.1761, 0.8085, 0.7067], ["Nb", 0.0355, 0.6594, 0.9362], ["Dy", 0.4697, 0.6697, 0.9345], ["O", 0.8357, 0.6646, 0.9651], ["Nb", 0.1626, 0.8884, 0.838], ["O", 0.3368, 0.1677, 0.6163], ["Dy", 0.689, 0.152, 0.6454], ["O", 0.0846, 0.6048, 0.7128], ["O", 0.7604, 0.1558, 0.9096], ["O", 0.1578, 0.8342, 0.9647], ["O", 0.8427, 0.8516, 0.665], ["O", 0.5099, 0.5111, 0.9638], ["O", 0.1378, 0.1755, 0.7642], ["O", 0.3379, 0.6745, 0.9661], ["O", 0.6862, 0.3429, 0.6176], ["O", 0.969, 0.6826, 0.6601], ["O", 0.4488, 0.0852, 0.9161], ["Dy", 0.2809, 0.0834, 0.768], ["O", 0.513, 0.918, 0.6637], ["O", 0.0008, 0.8246, 0.9227], ["O", 0.0212, 0.8397, 0.7043], ["O", 0.7991, 0.3682, 0.6672], ["O", 0.2174, 0.9697, 0.8738], ["O", 0.9919, 0.0041, 0.9637], ["O", 0.8063, 0.1528, 0.9651], ["O", 0.8273, 0.2712, 0.7502], ["O", 0.6535, 0.2988, 0.9632], ["O", 0.8708, 0.5317, 0.9175], ["O", 0.4879, 0.9987, 0.6154], ["Nb", 0.6017, 0.9362, 0.7029], ["Nb", 0.0247, 0.9165, 0.6532], ["O", 0.1838, 0.841, 0.6155], ["O", 0.6755, 0.5593, 0.6679], ["O", 0.1207, 0.3951, 0.7264], ["O", 0.9725, 0.7947, 0.818], ["Nb", 0.8364, 0.8236, 0.9393], ["Dy", 0.2197, 0.03, 0.9313], ["Dy", 0.3322, 0.2987, 0.6488], ["O", 0.4938, 0.5005, 0.6181], ["O", 0.1459, 0.3222, 0.965], ["O", 0.7766, 0.9098, 0.799], ["O", 0.2425, 0.7766, 0.8435], ["Nb", 0.2661, 0.5657, 0.7013], ["O", 0.1786, 0.3546, 0.6171], ["O", 0.8179, 0.6488, 0.6144], ["O", 0.0034, 0.973, 0.6161], ["Nb", 0.8027, 0.526, 0.6465], ["O", 0.6174, 0.9516, 0.7437], ["O", 0.6856, 0.6785, 0.9193], ["O", 0.684, 0.8247, 0.9654], ["O", 0.312, 0.4682, 0.7822], ["O", 0.4824, 0.3678, 0.9022], ["O", 0.8505, 0.9715, 0.9134]]}, "definitions": "The barrier for holes is the channel's valence edge less the insulator's, and that for electrons is the insulator's conduction edge less the channel's. By our own rule, the glass's valence edge passes over one filled level for every 20 anions, which in oxides usually puts it 0.2 to 0.7 eV under the highest, and with nitrogen can put it further. Its conduction edge passes over up to as many empty levels that are spread over fewer than ten atoms.", "run_times": ["r²SCAN and HSE06 on the channel's crystal in our DFT code (8 atoms): 8 s on 16 vCPUs (Intel Xeon).", "melt, quench and vibrations of the glass with PET-MAD, 6 runs (99 atoms): 1,529 to 1,780 s each on 4 vCPUs (AMD EPYC).", "r²SCAN relaxation of the glass in our DFT code, 6 runs (99 atoms): 375 to 943 s each on 16 vCPUs (Intel Xeon).", "levels of the glass in our DFT code, once with HSE06 and twice with dielectric-dependent PBE0, 6 runs (99 atoms): 357 to 596 s each on 16 vCPUs (Intel Xeon).", "melt and quench of the insulator on the channel with PET-MAD, 10 runs (273 atoms): 925 to 1,387 s each on 16 vCPUs (AMD EPYC, Intel Xeon).", "r²SCAN relaxation of the stack in our DFT code, 10 runs (369 atoms): 254 to 592 s each on 16 vCPUs (Intel Xeon)."]}